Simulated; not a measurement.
{"formula": "HgCd2Te2Se", "space_group": "Cmc2_1", "property": "point defect", "of": {"defect": "Li on Hg's site"}, "method": {"name": "HSE06 supercell at one k-point, with the atoms held where r²SCAN+rVV10 left them after a search in PBEsol, and corrected for its size", "program": "VASP 6.6.1, with our DFT code for the band gap and the permittivities, and pydefect 0.10.1 for the correction"}, "notes": ["Charges from +1 to −1 were calculated, in a supercell of 48 atoms whose images lie 10.8 Å apart. There, at one mean-value k-point, away from Γ, VASP relaxed ten defect structures with PBEsol, and then, with r²SCAN+rVV10, the best at each charge that the defect held. A relaxation stops, often at its first step in the second functional, once it is predicted to gain under 4 meV more in the first or 8 meV in the second, and that gain is counted. One that runs out of steps may have up to 50 meV left. The size correction (after Kumagai and Oba) uses a static permittivity of 12.6 to 13.7 by axis.", "Only the nearest neighbours are listed, so longer bonds may be left out.", "A shallow level's depth isn't the hybrid's own, since the model takes its mass and permittivity from the study in r²SCAN.", "The remaining notes are on the crystal's structure and ground state.", "Without spin–orbit coupling, a narrow gap in r²SCAN+rVV10 of a compound of Sb, Te, Hg or Tl can be too wide as well as too narrow.", "With spin–orbit coupling a gap in r²SCAN+rVV10 is usually too narrow, so it needn't be nearer the real one than the gap without."], "caution": "Some of these results are doubtful; see the notes after them.", "values": {"host_band_gap_eV": 1.01, "stable_charges": [0, -1], "transition_levels": [{"charges": "0/-1", "above_valence_band_eV": 0.03, "below_conduction_band_eV": 0.98, "kind": "shallow acceptor"}]}, "structure": {"cell": {"a": 13.528, "b": 7.801, "c": 7.404}, "sites": [["Hg", "4a", 0, 0.1631, 0], ["Cd", "8b", 0.158, 0.3232, 0.4751], ["Te", "8b", 0.1656, 0.3336, 0.8561], ["Se", "4a", 0, 0.1575, 0.361]], "relaxed_in": "r²SCAN+rVV10", "starting_structure": "a calculated one from the Alexandria database"}, "ground_state": {"method": "r²SCAN+rVV10", "program": "our DFT code", "energy_above_hull_meV_per_atom": 35, "magnetic_order": "none"}, "notes_on_the_results": {"notes": ["VASP then ran HSE06 on two of the defect's structures and on the perfect cell, with the atoms held. Those are the states that were stable in r²SCAN or might become so, and the hybrid hasn't tested any other charge. The valence-band top is the perfect cell's highest level, moved by r²SCAN's step from its k-point to the true top, and the gap of 1.0 eV is HSE06's by our DFT code. These values leave out spin–orbit coupling, which narrows the ground state's gap by 0.19 eV.", "As the Fermi level rises through the gap, the defect's charge goes from 0 to −1. (0/−1) is shallow: no deeper state of its hole was found, and a hydrogen-like model with a calculated band mass of 0.36 free-electron masses binds it by roughly 0.028 eV. No positive state was found to be stable in the gap.", "Counting from the valence-band top, the study from r²SCAN+rVV10's energies, in the same gap, has (0/−1) shallow, about 0.028 eV from the valence-band top by a hydrogen-like model.", "At a charge of −1, it has 2 Se at 2.54 Å and 2 Te at 2.76 Å, where Hg had 2 Se at 2.67 to 2.70 Å and 2 Te at 2.81 Å.", "In HSE06 some of the charge is in a band at a charge of 0, so that state is left out.", "These further numbers aren't settled. A state at a charge of 0 isn't counted, since some of the charge is in a band. If it is counted, then by HSE06's own states, at 0 and −1, (0/−1) lies 0.04 eV above the valence-band top. The energy of so spread a hole depends on the cell. At its one k-point, the perfect crystal's highest filled level lies 0.16 eV below the valence-band top, and the hole gains up to 0.08 eV by exchange with itself."], "on_the_method": {"known_error": "Only two deep acceptors' levels were checked, which were 0.06 and 0.13 eV deeper than measured."}}, "run_times": {"this_property": ["Our DFT code, r²SCAN single point, 2 runs (12 atoms): 14 s (3×3×3 k-mesh) and 35 s (5×5×5 k-mesh) on 4 vCPUs (AMD EPYC).", "Our DFT code, r²SCAN single point with band energies (12 atoms, 72 k-points, bands at 76 k-points): 23 s on 16 vCPUs (AMD EPYC).", "Our DFT code, r²SCAN single point with band energies (12 atoms, 72 k-points, bands at 4 k-points): 23 s on 4 vCPUs (AMD EPYC).", "Our DFT code, HSE06 single point (12 atoms, 36 k-points): 2.3 min on 16 vCPUs (AMD EPYC).", "Our DFT code, r²SCAN single point with band energies (12 atoms, 60 k-points, bands at 4 k-points): 24 s on 4 vCPUs (AMD EPYC).", "Our DFT code, r²SCAN DFPT Γ-point phonons, permittivity and Born charges with their ground state (12 atoms, 5×5×5 k-mesh, further k-points of its own for the field's response): 3.7 min on 16 vCPUs (AMD EPYC).", "pydefect, finite-size charge corrections, 10 runs: 2 to 3 s each on 4 vCPUs (AMD EPYC), summing to 23 s.", "Its runs, timed or not, include those on the perfect crystal, and the semilocal search for the defect's structures."]}}